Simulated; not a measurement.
{"reaction": "[La(H₂O)₉]³⁺ + C₂H₄O₇P₂⁴⁻ ⇌ [La(C₂H₄O₇P₂)(H₂O)₅]⁻ + 4 H₂O", "what": "Binding of C₂H₄O₇P₂⁴⁻, to give La(III) with 1 × 1-hydroxyethane-1,1-diphosphonate, at a net charge of −1", "ligand": {"name": "1-hydroxyethane-1,1-diphosphonate", "as_a_neutral_molecule": "C₂H₈O₇P₂", "SMILES_without_its_movable_protons,_and_with_its_donors_numbered": "[O-:1]P([O-:2])(=[O:3])C(C)([O-:7])P([O-:4])([O-:5])=[O:6]"}, "about": "An equilibrium in water at 25 °C and infinite dilution, of the sort that decides what wet etches, cleans and polishes dissolve and keep in solution. A complex here has one central atom, and is given in its lowest form found, with whatever number of bound waters that has. Ions and ligands are crossed to fill series, so many of these species would really precipitate, polymerise or react further, or form too slowly to be seen, and none of that is considered.", "series": ["Binding of C₂H₄O₇P₂⁴⁻, to give M(III) with 1 × 1-hydroxyethane-1,1-diphosphonate, at a net charge of −1", "Binding of L, with a charge of −4, to give La(III) with 1 × L, at a net charge of −1", "Binding of C₂H₄O₇P₂⁴⁻, to give La(III) with n × 1-hydroxyethane-1,1-diphosphonate, at a net charge of +3 − 4n"], "method": {"solvent": "There are two models of the water, both inside a continuum. The fuller one gives each solute 12 explicit outer waters, beyond any that are bound to its centre. The other has no outer waters. The continuum has no hydrogen bonds, and hydrates small or highly charged ions too weakly, so without outer waters a reaction that neutralises charge is often too favourable by many powers of ten.", "structures": "The learned potential OrbMol-v2, with a cheap continuum and corrections from DFT, searched the number of bound waters, the donors, the protons' places, the shape and the conformation. The lowest forms were then relaxed in B3LYP-D4 by PySCF, in C-PCM water with SMD's radii, with def2-SVP on H to F, def2-TZVP on heavier atoms (less the main groups' f functions), and diffuse functions on N, chalcogens and halogens. They were ranked by their free energy in ωB97M-V, the main method, less 8 kJ/mol for each bound water, which is our estimate of its gain from outer waters. The lowest was given outer waters, as were any close second and any likely form with one or two more bound waters, which may last only among outer ones. The lowest of those was then taken, by that method and the potential's vibrations, or by DFT's own where those were in doubt. It's used in every method. The model with no outer waters uses the form from which that cluster was begun, which needn't be its own lowest. Except under its clusters, a species is described below as it is with no outer waters.", "outer_waters": "The learned potential searched about 250 arrangements of the outer waters on that form, and B3LYP-D4 relaxed the whole of the likeliest cluster in which the solute keeps its protons and ligands. Its vibrations are from one-sided differences of DFT's forces, less the potential's estimate of their anharmonic error. A solute X has the chemical potential of X(H₂O)₁₂, less that of (H₂O)₁₂ at a twelfth of the liquid's concentration. One minimum so stands for the liquid's many arrangements. Bound waters may come off as it relaxes, which leaves more than 12 outer ones, and those further ones are subtracted at water's own chemical potential. The solute's conformation isn't searched again among the waters, so it may keep an inner hydrogen bond that they would really open. A free ligand, or an ion with only water's ligands, usually has the mean of two or three independent searches. Any CCSD(T) value with outer waters is ωB97M-V's, plus what CCSD(T) changes in the reaction without them, in which each proton is for this counted as H₃O⁺ less H₂O. There is none if a species has another form among the waters.", "free_energies": "All methods share the terms for nuclear motion: a rigid rotor with B3LYP-D4's unscaled harmonic vibrations, from differences of its forces, with Grimme's free-rotor entropy for modes under about 100 cm⁻¹. Small imaginary wavenumbers, which waters' nearly free turns often give, count as real. The terms include the spin's multiplicity and the symmetry number, which for a complex and its clusters is that of its donors on the nearest ideal polyhedron, halved if it's chiral and its ligand isn't. A linear complex has the whole molecule's, if that is larger. Other forms, conformers and orbital degeneracy aren't counted. Solutes are at 1 mol/L, and water is the pure liquid.", "stand_ins": "So it searched again, with a closed-shell element standing in for the centre, for the forms and outer waters of [La(H₂O)₉]³⁺, and for the forms and outer waters of [La(C₂H₄O₇P₂)(H₂O)₅]⁻. DFT relaxed both results with the real element, and the second was taken if it was clearly lower or a new form.", "energies": "Final energies are single points by PySCF, in the def2-TZVPD basis with density fitting, in SMD's continuum of water at 25 °C, with SMD18's radii for Br and I and at least 2 Å for each metal. Elements past Kr have def2's scalar-relativistic core potentials, and there is no other relativity, no spin–orbit coupling and no counterpoise correction. The second continuum is C-PCM, with 1.2 times the van der Waals radii (1.32 Å for H, and at least 2.4 Å for metals) and no surface tensions. The values in a vacuum are on the same structures. There most ions with two or more negative charges don't bind their last electrons, which only the basis holds in.", "water": "With outer waters, a water molecule's chemical potential is the step from (H₂O)₁₂ to (H₂O)₁₃, by the means of about 16 searches of each. Without them, it's that of one molecule in the continuum, at 55.34 mol/L.", "properties": "Charges, spins and Wiberg's bond orders are of ωB97M-V's orbitals in SMD, in intrinsic atomic orbitals that are built on the free atoms' Hartree–Fock orbitals. The frontier levels are that calculation's too, where the lowest empty one is often a diffuse state, and the dipole is about the centre of mass.", "tests": "Of 464 species that were searched again with twice the starts, 13 came out over 14 kJ/mol lower with outer waters, which is 2.5 powers of ten in a constant, and 13 as much higher. The largest fall was 25 kJ/mol. Of 925 searches of outer waters on ions that had several, 1 ended over 25 kJ/mol above their middle one, or the lower of two. Such a stray is left out, but wouldn't be noticed in a complex with a ligand, which nearly always has only one. In 189 reactions with no outer waters, ωB97M-V/def2-QZVPPD was 2.9 kJ/mol from the main method on average (4.2% of their free energies' mean size). In 189 reactions with no outer waters, ωB97M-V by Psi4 was 0.9 kJ/mol from the main method on average (1.3% of their free energies' mean size).", "runs": "The runs below include those on rival forms, whose warnings needn't apply to the forms that are used."}, "results": [{"model": "with 12 outer waters", "equation": "[La(H₂O)₉]³⁺ + C₂H₄O₇P₂⁴⁻ ⇌ [La(C₂H₄O₇P₂)(H₂O)₅]⁻ + 4 H₂O", "known_error": "Against 553 binding constants that were measured, or follow from measured constants, ωB97M-V's values with 12 outer waters were 2.5 powers of ten off on average (50% of their mean size), with a mean error of +1.8. The other methods' average misses were: PBE0-D3(BJ) 3.3, r²SCAN-D4 2.9, CCSD(T) 2.5 (on 131). Between like-charged cases that differ only in the ion or the ligand, the 2741 changes were off by 67% of their measured mean size, and 92% of the 1754 of a power of ten or more had the right sign. Within one oxidation state, the 2708 changes were off by 67% of their measured mean size, and 92% of the 1736 of a power of ten or more had the right sign. The check of ωB97M-V, whose marks were 2 powers of ten, 50% and 85%, was missed. For the 172 with a ligand that we class, like this one, as binding by two donors, the mean error was +2.3, with a standard deviation of 1.8. For the 6 with this case's charges, the mean error was +11.4, with a standard deviation of 2.8. For the 10 with this ion, the mean error was +0.7, with a standard deviation of 3.6. For the 5 with this ligand, the mean error was +2.5, with a standard deviation of 1.8.", "scatter": "Independent searches of one solute's outer waters scatter by about 6 kJ/mol, which here is a standard deviation of about 1.4 in the value.", "log₁₀ K of binding": {"ωB97M-V": 15.3, "PBE0-D3(BJ)": 19.2, "r²SCAN-D4": 16.3}, "agreement": "The 3 methods agree in sign, and span 3.9, or 25% of ωB97M-V's value. They share the structures and the model of the water, whose errors aren't in that spread."}, {"model": "with no outer waters", "equation": "[La(H₂O)₉]³⁺ + C₂H₄O₇P₂⁴⁻ ⇌ [La(C₂H₄O₇P₂)(H₂O)₅]⁻ + 4 H₂O", "known_error": "Against 553 binding constants that were measured, or follow from measured constants, ωB97M-V's values with no outer waters were 9.3 powers of ten off on average (185% of their mean size), with a mean error of +9.3. The other methods' average misses were: PBE0-D3(BJ) 10.0, r²SCAN-D4 10.1, LC-ωPBE-D3(BJ) 10.4, CCSD(T) 9.1 (on 188). Between like-charged cases that differ only in the ion or the ligand, the 2741 changes were off by 121% of their measured mean size, and 93% of the 1754 of a power of ten or more had the right sign. Within one oxidation state, the 2708 changes were off by 120% of their measured mean size, and 93% of the 1736 of a power of ten or more had the right sign. The check of ωB97M-V, whose marks were 2 powers of ten, 50% and 85%, was missed. For the 172 with a ligand that we class, like this one, as binding by two donors, the mean error was +9.8, with a standard deviation of 4.6. For the 6 with this case's charges, the mean error was +37.6, with a standard deviation of 11.6. For the 10 with this ion, the mean error was +6.9, with a standard deviation of 5.5. For the 5 with this ligand, the mean error was +17.5, with a standard deviation of 4.3.", "log₁₀ K of binding": {"ωB97M-V": 26.9, "PBE0-D3(BJ)": 29.8, "r²SCAN-D4": 27.8, "LC-ωPBE-D3(BJ)": 29.3}, "agreement": "The 4 methods agree in sign, and span 2.9, or 11% of ωB97M-V's value. They share the structures and the model of the water, whose errors aren't in that spread.", "in_another_continuum": {"ωB97M-V in C-PCM": 45.6}}], "free_energy's_parts_kJ_per_mol": {"ωB97M-V energy in a vacuum": -4211.8, "ωB97M-V SMD solvation": 4092.8, "B3LYP-D4 nuclear motion, with spin and symmetry": -34.5, "total with no outer waters": -153.5, "ωB97M-V change to the model with outer waters": 66.4, "total with 12 outer waters": -87.2}, "species": [{"species": "[La(H₂O)₉]³⁺", "spin": "singlet", "coordination_number": 9, "shape": "tricapped trigonal prismatic", "bonds_to_the_centre": [{"donor": "H₂O", "B3LYP-D4_lengths_Å": [2.641, 2.646, 2.65, 2.651, 2.655, 2.655, 2.656, 2.662, 2.664], "ωB97M-V_bond_orders": [0.26, 0.25, 0.25, 0.25, 0.25, 0.25, 0.24, 0.24, 0.24]}], "ωB97M-V_charges_e": {"La": 1.75, "H₂O, on average": 0.14}, "most_positive_proton": {"on": "O", "ωB97M-V_charge_e": 0.426, "B3LYP-D4_bond_length_Å": 0.97}, "ωB97M-V_levels_eV": {"highest filled": -12.187, "lowest empty": 0.184}, "ωB97M-V_dipole_D": 1.79, "ωB97M-V_SMD_solvation_energy_kJ_per_mol": -1807.2, "B3LYP-D4_zero_point_energy_kJ_per_mol": 554.2, "symmetry_number": 6, "searched": {"relaxations by the learned potential": 528, "constitutions ranked by DFT": 21, "forms that DFT began to relax": 13}, "other_forms": [{"form": "[La(H₂O)₈]³⁺", "spin": "singlet", "shape": "square antiprismatic", "donors": {"H₂O": 8}, "free_energy_above_it_with_no_outer_waters_kJ_per_mol": {"ωB97M-V": 7.3, "PBE0-D3(BJ)": 3.0, "r²SCAN-D4": 10.3, "LC-ωPBE-D3(BJ)": 1.9}}, {"form": "[La(H₂O)₁₀]³⁺", "spin": "singlet", "shape": "bicapped square antiprismatic", "donors": {"H₂O": 10}, "free_energy_above_it_with_no_outer_waters_kJ_per_mol": {"ωB97M-V": 26.3, "PBE0-D3(BJ)": 30.6, "r²SCAN-D4": 25.0, "LC-ωPBE-D3(BJ)": 33.5}}], "forms_compared_with_outer_waters": {"about": "Each is from its own search, and as DFT left it. Their free energies are by ωB97M-V and the learned potential's vibrations, and are unsure by about 10 kJ/mol. ", "forms": [{"form": "[La(H₂O)₉]³⁺", "spin": "singlet", "shape": "capped square antiprismatic", "donors": {"H₂O": 9}, "free_energy_kJ_per_mol": 0}, {"form": "[La(H₂O)₈]³⁺", "spin": "singlet", "shape": "dodecahedral", "donors": {"H₂O": 8}, "free_energy_kJ_per_mol": 6}]}, "its_clusters_with_outer_waters": [{"hydrogen_bonds_given_to_the_outer_waters": 17, "hydrogen_bonds_taken_from_them": 7, "ωB97M-V_charge_on_them_e": 0.63, "B3LYP-D4_bonds_to_the_centre_Å": {"H₂O": [2.608, 2.65, 2.668, 2.682, 2.689, 2.706, 2.726, 2.734, 2.77]}, "ωB97M-V_chemical_potential_less_that_with_no_outer_waters_kJ_per_mol": 7.0}, {"hydrogen_bonds_given_to_the_outer_waters": 17, "hydrogen_bonds_taken_from_them": 4, "ωB97M-V_charge_on_them_e": 0.75, "B3LYP-D4_bonds_to_the_centre_Å": {"H₂O": [2.608, 2.616, 2.645, 2.663, 2.668, 2.675, 2.704, 2.715, 2.719]}, "ωB97M-V_chemical_potential_less_that_with_no_outer_waters_kJ_per_mol": -7.0}]}, {"species": "C₂H₄O₇P₂⁴⁻", "spin": "singlet", "the_ligands'_movable_protons_are_on": {"alcohol O": 1}, "most_positive_proton": {"on": "O", "ωB97M-V_charge_e": 0.375, "B3LYP-D4_bond_length_Å": 0.977}, "ωB97M-V_most_negative_donor's_charge_e": -1.23, "ωB97M-V_levels_eV": {"highest filled": -8.536, "lowest empty": 1.24}, "ωB97M-V_dipole_D": 9.44, "ωB97M-V_SMD_solvation_energy_kJ_per_mol": -3119.6, "B3LYP-D4_zero_point_energy_kJ_per_mol": 216.3, "symmetry_number": 1, "searched": {"relaxations by the learned potential": 264, "constitutions ranked by DFT": 2, "forms that DFT began to relax": 5}, "its_clusters_with_outer_waters": [{"hydrogen_bonds_given_to_the_outer_waters": 0, "hydrogen_bonds_taken_from_them": 15, "ωB97M-V_charge_on_them_e": -1.2, "ωB97M-V_chemical_potential_less_that_with_no_outer_waters_kJ_per_mol": -110.8}, {"hydrogen_bonds_given_to_the_outer_waters": 0, "hydrogen_bonds_taken_from_them": 14, "ωB97M-V_charge_on_them_e": -1.15, "ωB97M-V_chemical_potential_less_that_with_no_outer_waters_kJ_per_mol": -105.7}, {"hydrogen_bonds_given_to_the_outer_waters": 0, "hydrogen_bonds_taken_from_them": 15, "ωB97M-V_charge_on_them_e": -1.21, "ωB97M-V_chemical_potential_less_that_with_no_outer_waters_kJ_per_mol": -111.9}]}, {"species": "[La(C₂H₄O₇P₂)(H₂O)₅]⁻", "spin": "singlet", "coordination_number": 8, "shape": "distorted dodecahedral", "bonds_to_the_centre": [{"donor": "phosphoryl O of C₂H₄O₇P₂", "B3LYP-D4_lengths_Å": [2.479, 2.551, 2.617], "ωB97M-V_bond_orders": [0.38, 0.34, 0.28]}, {"donor": "H₂O", "B3LYP-D4_lengths_Å": [2.634, 2.654, 2.669, 2.699, 2.701], "ωB97M-V_bond_orders": [0.26, 0.25, 0.23, 0.22, 0.22]}], "ωB97M-V_charges_e": {"La": 1.7, "C₂H₄O₇P₂": -3.15, "H₂O, on average": 0.09}, "the_ligands'_movable_protons_are_on": {"alcohol O": 1}, "most_positive_proton": {"on": "O", "ωB97M-V_charge_e": 0.427, "B3LYP-D4_bond_length_Å": 0.97}, "ωB97M-V_levels_eV": {"highest filled": -8.826, "lowest empty": 0.427}, "ωB97M-V_dipole_D": 39.58, "ωB97M-V_SMD_solvation_energy_kJ_per_mol": -710.8, "B3LYP-D4_zero_point_energy_kJ_per_mol": 537.0, "symmetry_number": 0.5, "searched": {"relaxations by the learned potential": 1232, "constitutions ranked by DFT": 128, "forms that DFT began to relax": 29}, "other_forms": [{"form": "[La(C₂H₄O₇P₂)(H₂O)₄]⁻", "spin": "singlet", "shape": "pentagonal bipyramidal", "donors": {"phosphoryl O of C₂H₄O₇P₂": 3, "H₂O": 4}, "the_ligands'_movable_protons_are_on": {"alcohol O": 1}, "free_energy_above_it_with_no_outer_waters_kJ_per_mol": {"ωB97M-V": -8.6, "PBE0-D3(BJ)": -9.0, "r²SCAN-D4": -6.4, "LC-ωPBE-D3(BJ)": -11.8}}, {"form": "[La(C₂H₅O₇P₂)(OH)(H₂O)₆]⁻", "spin": "singlet", "shape": "capped square antiprismatic", "donors": {"phosphoryl O of C₂H₅O₇P₂": 2, "H₂O": 6, "OH": 1}, "the_ligands'_movable_protons_are_on": {"phosphoryl O": 1, "alcohol O": 1}, "free_energy_above_it_with_no_outer_waters_kJ_per_mol": {"ωB97M-V": 29.1, "PBE0-D3(BJ)": 24.2, "r²SCAN-D4": 18.5, "LC-ωPBE-D3(BJ)": 34.1}}], "B3LYP-D4_harmonic_wavenumbers_cm⁻¹": "36 42 49 52 62 70 74 78 98 104 108 121 140 154 162 183 188 190 200 202 212 223 228 234 238 242 251 266 279 283 292 300 307 328 338 344 348 374 388 398 404 463 481 486 522 525 537 540 555 604 632 779 792 899 929 968 987 1005 1010 1063 1093 1108 1114 1131 1314 1377 1432 1444 1556 1568 1570 1576 1600 2962 3034 3114 3134 3461 3591 3685 3699 3760 3808 3810 3813 3815 3839", "B3LYP-D4_atoms_Å": "La 0.000 0.000 0.000; O -0.924 2.198 -0.677; P -0.918 2.802 -2.103; O 0.509 2.802 -2.678; O -1.600 4.154 -2.160; C -1.865 1.606 -3.193; C -3.365 1.883 -3.176; O -1.397 1.822 -4.548; P -1.549 -0.180 -2.760; O -2.127 -0.424 -1.342; O -2.149 -1.047 -3.842; O -0.015 -0.319 -2.597; H -3.900 1.172 -3.825; H -3.768 1.787 -2.158; H -3.570 2.903 -3.534; O 1.172 -2.181 -1.081; O -2.264 -0.023 1.413; O 0.736 -1.376 2.147; O 2.009 1.309 -1.090; O 0.374 2.055 1.710; H -0.438 1.977 -4.491; H 0.722 -3.027 -0.932; H 0.811 -1.832 -1.930; H -2.393 -0.764 2.026; H -2.821 -0.226 0.639; H 0.954 -2.313 2.019; H 0.150 -1.354 2.921; H 1.518 1.919 -1.727; H 2.476 1.895 -0.475; H -0.133 2.608 1.079; H -0.157 2.033 2.521", "forms_compared_with_outer_waters": {"about": "Each is from its own search, and as DFT left it. Their free energies are by ωB97M-V and B3LYP-D4's vibrations, since the learned potential's were in doubt here.", "forms": [{"form": "[La(C₂H₄O₇P₂)(H₂O)₅]⁻", "spin": "singlet", "shape": "square antiprismatic", "donors": {"phosphoryl O of C₂H₄O₇P₂": 3, "H₂O": 5}, "the_ligands'_movable_protons_are_on": {"alcohol O": 1}, "free_energy_kJ_per_mol": 0}, {"form": "[La(C₂H₄O₇P₂)(H₂O)₄]⁻", "spin": "singlet", "shape": "capped trigonal prismatic", "donors": {"phosphoryl O of C₂H₄O₇P₂": 3, "H₂O": 4}, "the_ligands'_movable_protons_are_on": {"alcohol O": 1}, "free_energy_kJ_per_mol": 16}, {"form": "[La(C₂H₅O₇P₂)(OH)(H₂O)₅]⁻", "spin": "singlet", "shape": "square antiprismatic", "donors": {"phosphoryl O of C₂H₅O₇P₂": 2, "H₂O": 5, "OH": 1}, "the_ligands'_movable_protons_are_on": {"phosphoryl O": 1, "alcohol O": 1}, "free_energy_kJ_per_mol": 21}]}, "its_clusters_with_outer_waters": [{"hydrogen_bonds_given_to_the_outer_waters": 7, "hydrogen_bonds_taken_from_them": 11, "ωB97M-V_charge_on_them_e": -0.32, "B3LYP-D4_bonds_to_the_centre_Å": {"phosphoryl O of C₂H₄O₇P₂": [2.56, 2.582, 2.598], "H₂O": [2.633, 2.634, 2.645, 2.654, 2.687]}, "ωB97M-V_chemical_potential_less_that_with_no_outer_waters_kJ_per_mol": -79.3}], "the_first_cluster's_B3LYP-D4_atoms_Å": "La 0.000 0.000 0.000; O -1.102 2.092 -0.983; P -1.137 2.546 -2.466; O 0.292 2.730 -2.987; O -1.989 3.801 -2.640; C -1.956 1.166 -3.430; C -3.477 1.296 -3.350; O -1.603 1.290 -4.820; P -1.446 -0.502 -2.784; O -2.072 -0.666 -1.389; O -1.887 -1.569 -3.776; O 0.078 -0.460 -2.556; H -3.963 0.443 -3.847; H -3.818 1.331 -2.307; H -3.799 2.221 -3.850; O 0.257 -2.653 -0.335; O -1.807 -0.968 1.686; O 2.253 -0.490 1.296; O 1.887 1.440 -1.141; O -0.048 1.583 2.104; H -0.643 1.135 -4.933; H -0.057 -3.178 0.418; H -0.159 -3.066 -1.141; H -1.796 -0.548 2.559; H -2.700 -0.756 1.307; H 2.676 -1.256 0.831; H 2.157 -0.763 2.221; H 1.404 1.944 -1.842; H 2.277 2.125 -0.550; H 0.103 2.489 1.755; H -0.944 1.645 2.517; O -4.231 4.319 -1.279; H -3.397 4.147 -1.800; H -4.157 5.238 -0.980; O 3.016 -2.555 -0.294; H 3.398 -3.355 0.096; H 2.052 -2.744 -0.386; O -3.370 2.374 0.479; H -3.817 3.109 0.000; H -2.536 2.241 -0.041; O -4.403 -2.522 -3.291; H -3.497 -2.165 -3.471; H -4.639 -2.143 -2.432; O 0.068 3.929 0.632; H -0.513 4.682 0.815; H -0.410 3.350 -0.018; O -0.855 -3.797 -2.531; H -1.235 -3.055 -3.069; H -0.161 -4.182 -3.088; O 2.764 3.489 0.504; H 1.829 3.776 0.622; H 3.042 3.176 1.378; O -4.078 -0.300 0.299; H -3.465 -0.475 -0.460; H -4.012 0.677 0.397; O -2.590 2.026 3.053; H -3.100 1.275 3.393; H -2.962 2.202 2.152; O 1.267 0.810 -4.665; H 0.993 0.152 -3.984; H 1.108 1.642 -4.163; O -2.239 4.963 -5.044; H -2.505 5.879 -4.875; H -2.190 4.538 -4.144; O 0.581 4.538 -5.046; H 0.528 3.897 -4.297; H -0.357 4.788 -5.181"}], "run_times": ["a search by a learned potential (OrbMol-v2, with a cheap continuum), with single points by B3LYP-D4 in C-PCM water in PySCF, 2 runs (3 to 31 atoms): 18 to 610 s each on 8 vCPUs (AMD EPYC).", "relaxation of the likeliest forms by B3LYP-D4 in C-PCM water, in PySCF, 6 runs (15 to 31 atoms): 251 to 1,680 s each on 8 vCPUs (AMD EPYC, Intel Xeon).", "a search by a learned potential (OrbMol-v2, with a cheap continuum), with single points and forces by B3LYP-D4 in C-PCM water in PySCF (31 atoms): 472 s on 8 vCPUs (AMD EPYC).", "a search by a learned potential (OrbMol-v2, with a cheap continuum and a closed-shell stand-in for the centre), with single points by B3LYP-D4 in C-PCM water in PySCF (28 atoms): 480 s on 8 vCPUs (AMD EPYC).", "a search by a learned potential (OrbMol-v2, with a cheap continuum and a closed-shell stand-in for the centre), with single points and forces by B3LYP-D4 in C-PCM water in PySCF (31 atoms): 455 s on 8 vCPUs (Intel Xeon).", "relaxation of the likeliest forms by B3LYP-D4 in C-PCM water, in PySCF (3 atoms): 17 s on 4 vCPUs (AMD EPYC).", "vibrations by B3LYP-D4 in C-PCM water, in PySCF (3 atoms): 5 s on 4 vCPUs (AMD EPYC).", "def2-TZVPD single points in PySCF, in four functionals in SMD water, and in ωB97M-V also in C-PCM and a vacuum, 6 runs (3 to 28 atoms): 11 to 849 s each on 4 vCPUs (AMD EPYC, Intel Xeon).", "def2-TZVPD single points in PySCF, with no result as it ran out of memory, 2 runs: 41 to 49 s each on 4 vCPUs (AMD EPYC, Intel Xeon).", "def2-TZVPD single points in PySCF, in four functionals in SMD water, and in ωB97M-V also in C-PCM and a vacuum, 9 runs (28 to 31 atoms): 718 to 1,709 s each on 8 vCPUs (AMD EPYC, Intel Xeon).", "vibrations by B3LYP-D4 in C-PCM water, in PySCF, 5 runs (15 to 31 atoms): 218 to 1,394 s each on 16 vCPUs (AMD EPYC, Intel Xeon).", "a search of outer waters by a learned potential (OrbMol-v2, with a cheap continuum), 11 runs (51 to 73 atoms): 668 to 2,000 s each on 32 vCPUs (AMD EPYC, Intel Xeon).", "relaxation with outer waters by B3LYP-D4 in C-PCM water, in PySCF, 11 runs (51 to 64 atoms): 835 to 1,481 s each on 16 vCPUs (AMD EPYC, Intel Xeon).", "a search of outer waters by a learned potential (OrbMol-v2, with a cheap continuum), with a closed-shell stand-in for the centre, 8 runs (61 to 73 atoms): 1,480 to 3,139 s each on 32 vCPUs (AMD EPYC, Intel Xeon).", "def2-TZVPD single points in PySCF, in three functionals in SMD water, 8 runs (51 to 64 atoms): 578 to 1,364 s each on 32 vCPUs (AMD EPYC, Intel Xeon).", "vibrations with outer waters by B3LYP-D4 in C-PCM water, in PySCF, 35 runs (51 to 73 atoms): 1,850 to 8,520 s each on 32 vCPUs (AMD EPYC, Intel Xeon).", "a search by a learned potential (OrbMol-v2, with a cheap continuum), with single points by B3LYP-D4 in C-PCM water in PySCF (15 atoms): 89 s on 16 vCPUs (Intel Xeon).", "a search by a learned potential (OrbMol-v2, with a cheap continuum), with single points and forces by B3LYP-D4 in C-PCM water in PySCF, 2 runs (37 to 40 atoms): 1,810 to 1,875 s each on 16 vCPUs (AMD EPYC).", "relaxation of the likeliest forms by B3LYP-D4 in C-PCM water, in PySCF, 4 runs (34 to 40 atoms): 2,345 to 4,202 s each on 16 vCPUs (AMD EPYC).", "a search by a learned potential (OrbMol-v2, with a cheap continuum and a closed-shell stand-in for the centre), with single points and forces by B3LYP-D4 in C-PCM water in PySCF, 2 runs (37 to 40 atoms): 1,373 to 2,700 s each on 16 vCPUs (AMD EPYC, Intel Xeon).", "def2-TZVPD single points in PySCF, in four functionals in SMD water, and in ωB97M-V also in C-PCM and a vacuum, 4 runs (34 to 37 atoms): 813 to 1,090 s each on 16 vCPUs (AMD EPYC).", "vibrations by B3LYP-D4 in C-PCM water, in PySCF, 4 runs (28 to 37 atoms): 775 to 1,604 s each on 32 vCPUs (AMD EPYC, Intel Xeon).", "a search for forms with more bound waters by a learned potential (OrbMol-v2, with a cheap continuum), with single points by B3LYP-D4 in C-PCM water in PySCF (34 atoms): 100 s on 16 vCPUs (Intel Xeon).", "relaxation with outer waters by B3LYP-D4 in C-PCM water, in PySCF, 8 runs (64 to 73 atoms): 1,412 to 4,157 s each on 32 vCPUs (AMD EPYC, Intel Xeon).", "def2-TZVPD single points in PySCF, in three functionals in SMD water, 3 runs (67 to 73 atoms): 1,152 to 1,356 s each on 60 vCPUs (AMD EPYC, Intel Xeon)."]}